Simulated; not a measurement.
{"formula": "CoTiV4O12", "space_group": "C2", "property": "dielectric response", "method": {"name": "r²SCAN+U (U = 2.3 eV on Co, 1.4 eV on Ti and 1 eV on V) finite displacements for the vibrations and the Born charges, by forces and Berry phases, and HSE06 perturbation theory for the electronic permittivity, at 0 K, in its magnetic order", "program": "dft", "known_error": "In our tests of this method on magnetic insulators in which HSE06 gave a value, most of them with a U, the electronic permittivity was typically 5% from the measured one (12 crystals, whose mean errors reached 10%), and the static one typically 7% (15, many measured at room temperature, whose mean errors reached 21%)."}, "notes": ["Perturbation theory here doesn't take r²SCAN with spin, so the electronic permittivity is HSE06's, on the same structure.", "The indices and the reflectance, at normal incidence, hold well below the gap and above the vibrations, and the polarisability is by Clausius and Mossotti's relation. A single permittivity is a mean over directions, and the single index and the reflectance follow from the mean electronic permittivity. The principal indices are listed lowest first, and the birefringence is their spread.", "Tensors have x along a and y in the plane of a and b, and a Born tensor is that of the atom at its site's listed position, with a row for each direction of the field. An element's sites are numbered in the structure's order.", "The listed frequencies are harmonic, at Γ and transverse, with each degenerate set given once. Stability away from Γ wasn't calculated.", "The static permittivity is for a cell that keeps its shape, so it leaves out any part from a piezoelectric strain.", "The remaining notes are on the crystal's structure and ground state.", "In our tests on oxides, the gap in r²SCAN with a U missed measured ones by 0.5 eV on average, and was about as often too wide as too narrow.", "r²SCAN+U can choose the wrong magnetic order, or give one to a crystal that really has none."], "caution": "Some of these results are doubtful; see the notes after them.", "structure": {"cell": {"a": 10.45, "b": 8.943, "c": 5.51, "beta": 109.31}, "sites": [["Co", "2a", 0, -0.0037, 0], ["Ti", "2b", 0, 0.1627, 0.5], ["V", "4c", 0.2137, 0.6853, 0.0438], ["V", "4c", 0.2193, 0.4776, 0.5703], ["O", "4c", 0.1023, 0.019, 0.3913], ["O", "4c", 0.1117, 0.1629, 0.869], ["O", "4c", 0.1284, 0.3209, 0.4683], ["O", "4c", 0.1471, 0.6183, 0.7357], ["O", "4c", 0.16, 0.5848, 0.25], ["O", "4c", 0.177, 0.8722, 0.0672]], "relaxed_in": "r²SCAN+U (U = 2.3 eV on Co, 1.4 eV on Ti and 1 eV on V)", "starting_structure": "a calculated one from the Alexandria database"}, "values": {"static_permittivity": 23.4, "electronic_permittivity": 4.48, "ionic_permittivity": 18.9, "refractive_index": 2.12, "principal_refractive_indices": [2.039, 2.139, 2.172], "birefringence": 0.133, "reflectance_below_the_gap": 0.129, "electronic_polarisability_Å3_per_formula_unit": 31.2, "static_permittivity_tensor": [[30.7, 0, -4.4], [0, 27.3, 0], [-4.4, 0, 12.1]], "electronic_permittivity_tensor": [[4.43, 0, -0.2], [0, 4.72, 0], [-0.2, 0, 4.31]], "born_charges_e": [{"site": "Co", "mean": 2.49, "tensor": [[2.51, 0, 0.35], [0, 2.3, 0], [0.05, 0, 2.66]]}, {"site": "Ti", "mean": 6.89, "tensor": [[8.44, 0, 0.69], [0, 7.31, 0], [0.04, 0, 4.93]]}, {"site": "V1", "mean": 4.59, "tensor": [[3.96, -0.83, -0.73], [0.08, 4.9, 0.61], [-0.19, 0.04, 4.9]]}, {"site": "V2", "mean": 4.96, "tensor": [[5.01, 1.97, -0.35], [1.36, 5.35, -0.71], [-0.77, 0.48, 4.51]]}, {"site": "O1", "mean": -2.79, "tensor": [[-4.39, 1.8, 0.28], [1.83, -2.25, -0.96], [0.52, -0.68, -1.73]]}, {"site": "O2", "mean": -2.26, "tensor": [[-3.36, -0.53, -1.37], [-0.44, -1.21, 0.4], [-0.87, 0.14, -2.2]]}, {"site": "O3", "mean": -2.8, "tensor": [[-2.94, -2.77, -0.41], [-2.26, -4.32, -0.43], [-0.36, -0.58, -1.13]]}, {"site": "O4", "mean": -2.14, "tensor": [[-1.03, 0.65, 0.87], [0.51, -1.51, -1.32], [0.77, -1.99, -3.89]]}, {"site": "O5", "mean": -2.05, "tensor": [[-1.4, -0.84, 1.1], [-0.81, -1.72, 1.54], [1.05, 1.65, -3.04]]}, {"site": "O6", "mean": -2.19, "tensor": [[-1.31, 1.33, 0.1], [0.85, -4.05, -0.88], [-0.19, -0.2, -1.21]]}], "infrared_active_frequencies_cm-1": [86, 96, 110, 120, 137, 142, 144, 155, 178, 187, 191, 209, 215, 222, 235, 241, 245, 254, 254, 275, 283, 303, 305, 313, 343, 350, 351, 357, 369, 374, 394, 396, 407, 437, 453, 458, 490, 521, 528, 581, 634, 719, 742, 765, 767, 785, 792, 863, 875, 920, 931], "permittivity_that_each_adds": [1.58, 0.04, 1.53, 1.03, 0.37, 1.26, 0.48, 1.12, 1.42, 0.07, 0.02, 0.01, 0.27, 0.54, 0.07, 0.08, 1.57, 0.7, 0.22, 0.03, 0.0, 0.74, 0.0, 0.16, 0.01, 0.68, 0.05, 0.08, 0.53, 0.05, 0.71, 0.15, 0.24, 0.18, 0.12, 0.28, 0.26, 0.15, 0.03, 0.61, 0.17, 0.3, 0.02, 0.06, 0.45, 0.01, 0.3, 0.02, 0.06, 0.02, 0.02], "other_optical_frequencies_cm-1": [], "highest_polar_longitudinal_frequency_cm-1": 993}, "ground_state": {"method": "r²SCAN+U", "program": "dft", "energy_above_hull_meV_per_atom": 59, "magnetic_order": "ferrimagnetic", "kind_of_order_is_decided_in_this_method": false}, "notes_on_the_results": {"notes": ["Of the 18.9 that the ions add to the mean permittivity, 1.58 comes from the vibration at 86 cm⁻¹ (kinetic energy 51% O and 43% V), 1.57 from that at 245 cm⁻¹ (53% O and 40% V) and 1.53 from that at 110 cm⁻¹ (55% O and 39% V). The polar vibrations' mean frequency, weighted by what each adds and taken over inverse squares, is 163 cm⁻¹.", "The lowest optical vibration's kinetic energy is 51% O and 43% V, and the highest one's 87% O and 12% V.", "Where the gap without exact exchange is narrow or closed, as it is here, HSE06's electronic permittivity can be far off.", "For comparison, the crystal was relaxed again and calculated wholly in PBEsol, with a U of 3.32 eV on Co and 2.4 eV on V. Its volume there is 0.1% larger. Its gap on the k-mesh is then 1.03 eV. That gives a mean electronic permittivity of 5.64 and a static one of 28.9, with the lowest vibration at 79 cm⁻¹. That relaxation, and any run in PBEsol with phonons or Berry phases, count in this record's times, but not in its values.", "The remaining notes are on the crystal's structure and ground state.", "The magnetic order is undecided, since the lowest states are too close to rank with confidence."]}, "run_times": {"this_property": ["r²SCAN+U finite-difference Γ-point phonons with their ground state (18 atoms, 108 k-points, spin-polarised): 34 min on 16 vCPUs (Intel Xeon).", "r²SCAN+U single point with Berry-phase polarisation, 55 runs (18 atoms, 252 k-points, spin-polarised): 68 s to 10 min each on 16 vCPUs (Intel Xeon), summing to 2.8 h.", "HSE06 single point (18 atoms, 36 k-points, spin-polarised): 7.5 min on 16 vCPUs (Intel Xeon).", "HSE06 DFPT permittivity and Born charges with their ground state (18 atoms, 36 k-points, further k-points of its own for the field's response, spin-polarised): 5.6 min on 32 vCPUs (AMD EPYC).", "PBEsol+U single point, 4 runs (18 atoms, spin-polarised): from 15 s (30 k-points, light settings) to 47 s (36 k-points) on 4 vCPUs (Intel Xeon), summing to 1.8 min.", "PBEsol+U single point (18 atoms, 168 k-points, spin-polarised): 42 s on 16 vCPUs (Intel Xeon).", "PBEsol+U search for the lowest filling of the orbitals, 2 runs (18 atoms, 12 k-points, spin-polarised, light settings): 16 s to 1.9 min each on 4 vCPUs (Intel Xeon).", "PBEsol+U relaxation (18 atoms, 36 k-points, spin-polarised, 7 steps): 36 s on 16 vCPUs (Intel Xeon).", "PBEsol+U single point with band energies, 3 runs (18 atoms, 168 k-points, spin-polarised): from 20 s (bands at 27 k-points) to 40 s (bands at 17 k-points) on 16 vCPUs (Intel Xeon), summing to 1.7 min.", "PBEsol+U DFPT Γ-point phonons, permittivity and Born charges with their ground state (18 atoms, 108 k-points, 144-point k-mesh for the field's response in a reduced basis, spin-polarised): 2.1 h on 16 vCPUs (Intel Xeon).", "Together these used 93 vCPU-hours."]}}